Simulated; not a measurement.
{"series": "A molecule breaks one of a surface atom's bonds (the etchant: H₂; the proton's relay: none; the atom's end groups: H; the atom's bonds to the solid: 3; the kind of bond: one to the solid)", "what_changes": "the surface and its site, and where an atom has unlike bonds the one that breaks", "about": "These values are gathered from the members' own records, and the series may have further members that aren't given here. A pair of members is compared in the methods that have both. The methods disagree on it if two put it in opposite orders, each by more than any stated margin, and it's otherwise too close to tell if one is within that margin. Signs are counted likewise. A percentage is null where the mean size is within the margin. Agreement between methods doesn't show that they're right.", "quantities": [{"quantity": "the barrier from the lowest earlier minimum on the surface to the saddle, in eV", "methods_and_checks": ["Plane-wave PAW DFT on slabs in the DFT code, with no zero-point terms. A learned potential proposed the structures, r²SCAN+rVV10 converged them, and any other method is a single point on those. Where 17 saddles from the same search were set against experiments, mostly for small molecules on silicon and metals, r²SCAN+rVV10's energy from the gas was off by 0.38 eV on average (70% of their mean size), and too low in 16. Against seven measured activation energies of eliminations from silanes, halodisilanes and germanes in the gas, r²SCAN+rVV10 with zero-point terms was off by 0.18 eV on average (8%), and missed our mark on the changes between like reactions (0.28 eV off, or about 100% of their mean size). On those molecules ωB97M-V (7%) and CCSD(T) (5%) met our marks. The highest step of one atom's removal didn't predict the measured activation energies of eight whole etches of Si and SiO₂, and missed our mark. Three of those, all by halogens or their atoms, had a stage for which no path to a stable product was found, and the other five were off by 0.8 eV on average (about 80%). RPBE has no dispersion term, so can put a state that dispersion binds, as it does a large adsorbed molecule, far too high. The methods' agreement is therefore also counted without it. A value “on a cluster” is a hybrid's on the slab, corrected to the named method on a cluster that is cut from it, and so isn't independent of that hybrid's."], "members": [{"member": "Si(100)-(2×1), with one H on each dimer atom; site 1; (*Si)₂(*SiH)SiH; bond to *Si (a back bond)", "note": "Its own record lists a doubt.", "r²SCAN+rVV10": 2.55, "CCSD(T) on a cluster": 2.95, "HSE06-D3(BJ)": 2.63, "rev-vdW-DF2": 2.5, "RPBE": 2.58, "ωB97M-V": 2.88}, {"member": "Si(100)-(2×1), with one H on each dimer atom; site 1; (*Si)₂(*SiH)SiH; bond to *SiH (a dimer bond)", "note": "Its own record lists a doubt.", "r²SCAN+rVV10": 2.53, "CCSD(T) on a cluster": 2.79, "HSE06-D3(BJ)": 2.48, "rev-vdW-DF2": 2.46, "RPBE": 2.59, "ωB97M-V": 2.7}, {"member": "Si(111), with one H on each top Si atom; site 1; (*Si)₃SiH; bond to *Si (a back bond)", "r²SCAN+rVV10": 2.76, "CCSD(T) on a cluster": 3.14, "HSE06-D3(BJ)": 2.82, "rev-vdW-DF2": 2.73, "RPBE": 2.9, "ωB97M-V": 3.06}], "agreement": {"margin": 0.03, "all methods but CCSD(T) on a cluster and RPBE": {"on_each_member's_sign": {"agree": 3, "disagree": 0}, "on_each_pair's_order": {"agree": 2, "disagree": 0, "too_close_to_tell": 1}}, "all methods": {"on_each_member's_sign": {"agree": 3, "disagree": 0}, "on_each_pair's_order": {"agree": 2, "disagree": 0, "too_close_to_tell": 1}}, "HSE06-D3(BJ) against r²SCAN+rVV10": {"on_each_member's_sign": {"agree": 3, "disagree": 0}, "on_each_pair's_order": {"agree": 2, "disagree": 0, "too_close_to_tell": 1}, "mean_difference": 0.03, "mean_absolute_difference_as_percent_of_the_mean_size": 2.4, "mean_absolute_difference_in_changes_between_members_as_percent_of_their_mean_size": 56.5}, "rev-vdW-DF2 against r²SCAN+rVV10": {"on_each_member's_sign": {"agree": 3, "disagree": 0}, "on_each_pair's_order": {"agree": 2, "disagree": 0, "too_close_to_tell": 1}, "mean_difference": -0.05, "mean_absolute_difference_as_percent_of_the_mean_size": 1.9, "mean_absolute_difference_in_changes_between_members_as_percent_of_their_mean_size": 17.4}, "ωB97M-V against r²SCAN+rVV10": {"on_each_member's_sign": {"agree": 3, "disagree": 0}, "on_each_pair's_order": {"agree": 2, "disagree": 0, "too_close_to_tell": 1}, "mean_difference": 0.267, "mean_absolute_difference_as_percent_of_the_mean_size": 10.2, "mean_absolute_difference_in_changes_between_members_as_percent_of_their_mean_size": 69.6}, "CCSD(T) on a cluster against r²SCAN+rVV10": {"on_each_member's_sign": {"agree": 3, "disagree": 0}, "on_each_pair's_order": {"agree": 2, "disagree": 0, "too_close_to_tell": 1}, "mean_difference": 0.347, "mean_absolute_difference_as_percent_of_the_mean_size": 13.3, "mean_absolute_difference_in_changes_between_members_as_percent_of_their_mean_size": 60.9}, "RPBE against r²SCAN+rVV10": {"on_each_member's_sign": {"agree": 3, "disagree": 0}, "on_each_pair's_order": {"agree": 2, "disagree": 0, "too_close_to_tell": 1}, "mean_difference": 0.0767, "mean_absolute_difference_as_percent_of_the_mean_size": 2.9, "mean_absolute_difference_in_changes_between_members_as_percent_of_their_mean_size": 47.8}}}, {"quantity": "the largest rise on the whole way from the reactants to the products, any desorption included, in eV", "methods_and_checks": ["Plane-wave PAW DFT on slabs in the DFT code, with no zero-point terms. A learned potential proposed the structures, r²SCAN+rVV10 converged them, and any other method is a single point on those. Where 17 saddles from the same search were set against experiments, mostly for small molecules on silicon and metals, r²SCAN+rVV10's energy from the gas was off by 0.38 eV on average (70% of their mean size), and too low in 16. Against seven measured activation energies of eliminations from silanes, halodisilanes and germanes in the gas, r²SCAN+rVV10 with zero-point terms was off by 0.18 eV on average (8%), and missed our mark on the changes between like reactions (0.28 eV off, or about 100% of their mean size). On those molecules ωB97M-V (7%) and CCSD(T) (5%) met our marks. The highest step of one atom's removal didn't predict the measured activation energies of eight whole etches of Si and SiO₂, and missed our mark. Three of those, all by halogens or their atoms, had a stage for which no path to a stable product was found, and the other five were off by 0.8 eV on average (about 80%). RPBE has no dispersion term, so can put a state that dispersion binds, as it does a large adsorbed molecule, far too high. The methods' agreement is therefore also counted without it. A value “on a cluster” is a hybrid's on the slab, corrected to the named method on a cluster that is cut from it, and so isn't independent of that hybrid's."], "members": [{"member": "Si(100)-(2×1), with one H on each dimer atom; site 1; (*Si)₂(*SiH)SiH; bond to *Si (a back bond)", "note": "Its own record lists a doubt.", "r²SCAN+rVV10": 2.55, "CCSD(T) on a cluster": 2.95, "HSE06-D3(BJ)": 2.63, "rev-vdW-DF2": 2.5, "RPBE": 2.66, "ωB97M-V": 2.88}, {"member": "Si(100)-(2×1), with one H on each dimer atom; site 1; (*Si)₂(*SiH)SiH; bond to *SiH (a dimer bond)", "note": "Its own record lists a doubt.", "r²SCAN+rVV10": 2.53, "CCSD(T) on a cluster": 2.79, "HSE06-D3(BJ)": 2.48, "rev-vdW-DF2": 2.46, "RPBE": 2.63, "ωB97M-V": 2.7}, {"member": "Si(111), with one H on each top Si atom; site 1; (*Si)₃SiH; bond to *Si (a back bond)", "r²SCAN+rVV10": 2.76, "CCSD(T) on a cluster": 3.14, "HSE06-D3(BJ)": 2.82, "rev-vdW-DF2": 2.73, "RPBE": 2.9, "ωB97M-V": 3.06}], "agreement": {"margin": 0.03, "all methods but CCSD(T) on a cluster and RPBE": {"on_each_member's_sign": {"agree": 3, "disagree": 0}, "on_each_pair's_order": {"agree": 2, "disagree": 0, "too_close_to_tell": 1}}, "all methods": {"on_each_member's_sign": {"agree": 3, "disagree": 0}, "on_each_pair's_order": {"agree": 2, "disagree": 0, "too_close_to_tell": 1}}, "HSE06-D3(BJ) against r²SCAN+rVV10": {"on_each_member's_sign": {"agree": 3, "disagree": 0}, "on_each_pair's_order": {"agree": 2, "disagree": 0, "too_close_to_tell": 1}, "mean_difference": 0.03, "mean_absolute_difference_as_percent_of_the_mean_size": 2.4, "mean_absolute_difference_in_changes_between_members_as_percent_of_their_mean_size": 56.5}, "rev-vdW-DF2 against r²SCAN+rVV10": {"on_each_member's_sign": {"agree": 3, "disagree": 0}, "on_each_pair's_order": {"agree": 2, "disagree": 0, "too_close_to_tell": 1}, "mean_difference": -0.05, "mean_absolute_difference_as_percent_of_the_mean_size": 1.9, "mean_absolute_difference_in_changes_between_members_as_percent_of_their_mean_size": 17.4}, "ωB97M-V against r²SCAN+rVV10": {"on_each_member's_sign": {"agree": 3, "disagree": 0}, "on_each_pair's_order": {"agree": 2, "disagree": 0, "too_close_to_tell": 1}, "mean_difference": 0.267, "mean_absolute_difference_as_percent_of_the_mean_size": 10.2, "mean_absolute_difference_in_changes_between_members_as_percent_of_their_mean_size": 69.6}, "CCSD(T) on a cluster against r²SCAN+rVV10": {"on_each_member's_sign": {"agree": 3, "disagree": 0}, "on_each_pair's_order": {"agree": 2, "disagree": 0, "too_close_to_tell": 1}, "mean_difference": 0.347, "mean_absolute_difference_as_percent_of_the_mean_size": 13.3, "mean_absolute_difference_in_changes_between_members_as_percent_of_their_mean_size": 60.9}, "RPBE against r²SCAN+rVV10": {"on_each_member's_sign": {"agree": 3, "disagree": 0}, "on_each_pair's_order": {"agree": 2, "disagree": 0, "too_close_to_tell": 1}, "mean_difference": 0.117, "mean_absolute_difference_as_percent_of_the_mean_size": 4.5, "mean_absolute_difference_in_changes_between_members_as_percent_of_their_mean_size": 17.4}}}, {"quantity": "the saddle's energy from the gas, in eV", "methods_and_checks": ["Plane-wave PAW DFT on slabs in the DFT code, with no zero-point terms. A learned potential proposed the structures, r²SCAN+rVV10 converged them, and any other method is a single point on those. Where 17 saddles from the same search were set against experiments, mostly for small molecules on silicon and metals, r²SCAN+rVV10's energy from the gas was off by 0.38 eV on average (70% of their mean size), and too low in 16. Against seven measured activation energies of eliminations from silanes, halodisilanes and germanes in the gas, r²SCAN+rVV10 with zero-point terms was off by 0.18 eV on average (8%), and missed our mark on the changes between like reactions (0.28 eV off, or about 100% of their mean size). On those molecules ωB97M-V (7%) and CCSD(T) (5%) met our marks. The highest step of one atom's removal didn't predict the measured activation energies of eight whole etches of Si and SiO₂, and missed our mark. Three of those, all by halogens or their atoms, had a stage for which no path to a stable product was found, and the other five were off by 0.8 eV on average (about 80%). RPBE has no dispersion term, so can put a state that dispersion binds, as it does a large adsorbed molecule, far too high. The methods' agreement is therefore also counted without it. A value “on a cluster” is a hybrid's on the slab, corrected to the named method on a cluster that is cut from it, and so isn't independent of that hybrid's."], "members": [{"member": "Si(100)-(2×1), with one H on each dimer atom; site 1; (*Si)₂(*SiH)SiH; bond to *Si (a back bond)", "note": "Its own record lists a doubt.", "r²SCAN+rVV10": 2.51, "CCSD(T) on a cluster": 2.88, "HSE06-D3(BJ)": 2.55, "rev-vdW-DF2": 2.45, "RPBE": 2.66, "ωB97M-V": 2.8}, {"member": "Si(100)-(2×1), with one H on each dimer atom; site 1; (*Si)₂(*SiH)SiH; bond to *SiH (a dimer bond)", "note": "Its own record lists a doubt.", "r²SCAN+rVV10": 2.5, "CCSD(T) on a cluster": 2.73, "HSE06-D3(BJ)": 2.42, "rev-vdW-DF2": 2.41, "RPBE": 2.63, "ωB97M-V": 2.64}, {"member": "Si(111), with one H on each top Si atom; site 1; (*Si)₃SiH; bond to *Si (a back bond)", "r²SCAN+rVV10": 2.75, "CCSD(T) on a cluster": 3.11, "HSE06-D3(BJ)": 2.78, "rev-vdW-DF2": 2.7, "RPBE": 2.9, "ωB97M-V": 3.04}], "agreement": {"margin": 0.03, "all methods but CCSD(T) on a cluster and RPBE": {"on_each_member's_sign": {"agree": 3, "disagree": 0}, "on_each_pair's_order": {"agree": 2, "disagree": 0, "too_close_to_tell": 1}}, "all methods": {"on_each_member's_sign": {"agree": 3, "disagree": 0}, "on_each_pair's_order": {"agree": 2, "disagree": 0, "too_close_to_tell": 1}}, "HSE06-D3(BJ) against r²SCAN+rVV10": {"on_each_member's_sign": {"agree": 3, "disagree": 0}, "on_each_pair's_order": {"agree": 2, "disagree": 0, "too_close_to_tell": 1}, "mean_difference": -0.00333, "mean_absolute_difference_as_percent_of_the_mean_size": 1.9, "mean_absolute_difference_in_changes_between_members_as_percent_of_their_mean_size": 48.0}, "rev-vdW-DF2 against r²SCAN+rVV10": {"on_each_member's_sign": {"agree": 3, "disagree": 0}, "on_each_pair's_order": {"agree": 2, "disagree": 0, "too_close_to_tell": 1}, "mean_difference": -0.0667, "mean_absolute_difference_as_percent_of_the_mean_size": 2.6, "mean_absolute_difference_in_changes_between_members_as_percent_of_their_mean_size": 16.0}, "ωB97M-V against r²SCAN+rVV10": {"on_each_member's_sign": {"agree": 3, "disagree": 0}, "on_each_pair's_order": {"agree": 2, "disagree": 0, "too_close_to_tell": 1}, "mean_difference": 0.24, "mean_absolute_difference_as_percent_of_the_mean_size": 9.3, "mean_absolute_difference_in_changes_between_members_as_percent_of_their_mean_size": 60.0}, "CCSD(T) on a cluster against r²SCAN+rVV10": {"on_each_member's_sign": {"agree": 3, "disagree": 0}, "on_each_pair's_order": {"agree": 2, "disagree": 0, "too_close_to_tell": 1}, "mean_difference": 0.32, "mean_absolute_difference_as_percent_of_the_mean_size": 12.4, "mean_absolute_difference_in_changes_between_members_as_percent_of_their_mean_size": 56.0}, "RPBE against r²SCAN+rVV10": {"on_each_member's_sign": {"agree": 3, "disagree": 0}, "on_each_pair's_order": {"agree": 2, "disagree": 0, "too_close_to_tell": 1}, "mean_difference": 0.143, "mean_absolute_difference_as_percent_of_the_mean_size": 5.5, "mean_absolute_difference_in_changes_between_members_as_percent_of_their_mean_size": 8.0}}}, {"quantity": "the adsorption energy, in eV", "methods_and_checks": ["Plane-wave PAW DFT on slabs in the DFT code, with no zero-point terms. A learned potential proposed the structures, r²SCAN+rVV10 converged them, and any other method is a single point on those. Where 17 saddles from the same search were set against experiments, mostly for small molecules on silicon and metals, r²SCAN+rVV10's energy from the gas was off by 0.38 eV on average (70% of their mean size), and too low in 16. Against seven measured activation energies of eliminations from silanes, halodisilanes and germanes in the gas, r²SCAN+rVV10 with zero-point terms was off by 0.18 eV on average (8%), and missed our mark on the changes between like reactions (0.28 eV off, or about 100% of their mean size). On those molecules ωB97M-V (7%) and CCSD(T) (5%) met our marks. The highest step of one atom's removal didn't predict the measured activation energies of eight whole etches of Si and SiO₂, and missed our mark. Three of those, all by halogens or their atoms, had a stage for which no path to a stable product was found, and the other five were off by 0.8 eV on average (about 80%). RPBE has no dispersion term, so can put a state that dispersion binds, as it does a large adsorbed molecule, far too high. The methods' agreement is therefore also counted without it. A value “on a cluster” is a hybrid's on the slab, corrected to the named method on a cluster that is cut from it, and so isn't independent of that hybrid's."], "members": [{"member": "Si(100)-(2×1), with one H on each dimer atom; site 1; (*Si)₂(*SiH)SiH; bond to *Si (a back bond)", "note": "Its own record lists a doubt.", "r²SCAN+rVV10": -0.04, "CCSD(T) on a cluster": -0.07, "HSE06-D3(BJ)": -0.08, "rev-vdW-DF2": -0.05, "RPBE": 0.07, "ωB97M-V": -0.08}, {"member": "Si(100)-(2×1), with one H on each dimer atom; site 1; (*Si)₂(*SiH)SiH; bond to *SiH (a dimer bond)", "note": "Its own record lists a doubt.", "r²SCAN+rVV10": -0.03, "CCSD(T) on a cluster": -0.05, "HSE06-D3(BJ)": -0.06, "rev-vdW-DF2": -0.04, "RPBE": 0.04, "ωB97M-V": -0.06}, {"member": "Si(111), with one H on each top Si atom; site 1; (*Si)₃SiH; bond to *Si (a back bond)", "r²SCAN+rVV10": -0.01, "CCSD(T) on a cluster": -0.03, "HSE06-D3(BJ)": -0.04, "rev-vdW-DF2": -0.03, "RPBE": -0.01, "ωB97M-V": -0.03}], "agreement": {"margin": 0.03, "all methods but CCSD(T) on a cluster and RPBE": {"on_each_member's_sign": {"agree": 1, "disagree": 0, "too_close_to_tell": 2}, "on_each_pair's_order": {"agree": 0, "disagree": 0, "too_close_to_tell": 3}}, "all methods": {"on_each_member's_sign": {"agree": 0, "disagree": 2, "too_close_to_tell": 1}, "on_each_pair's_order": {"agree": 0, "disagree": 1, "too_close_to_tell": 2}}, "HSE06-D3(BJ) against r²SCAN+rVV10": {"on_each_member's_sign": {"agree": 1, "disagree": 0, "too_close_to_tell": 2}, "on_each_pair's_order": {"agree": 0, "disagree": 0, "too_close_to_tell": 3}, "mean_difference": -0.0333, "mean_absolute_difference_as_percent_of_the_mean_size": null, "mean_absolute_difference_in_changes_between_members_as_percent_of_their_mean_size": null}, "rev-vdW-DF2 against r²SCAN+rVV10": {"on_each_member's_sign": {"agree": 1, "disagree": 0, "too_close_to_tell": 2}, "on_each_pair's_order": {"agree": 0, "disagree": 0, "too_close_to_tell": 3}, "mean_difference": -0.0133, "mean_absolute_difference_as_percent_of_the_mean_size": null, "mean_absolute_difference_in_changes_between_members_as_percent_of_their_mean_size": null}, "ωB97M-V against r²SCAN+rVV10": {"on_each_member's_sign": {"agree": 1, "disagree": 0, "too_close_to_tell": 2}, "on_each_pair's_order": {"agree": 0, "disagree": 0, "too_close_to_tell": 3}, "mean_difference": -0.03, "mean_absolute_difference_as_percent_of_the_mean_size": null, "mean_absolute_difference_in_changes_between_members_as_percent_of_their_mean_size": null}, "CCSD(T) on a cluster against r²SCAN+rVV10": {"on_each_member's_sign": {"agree": 1, "disagree": 0, "too_close_to_tell": 2}, "on_each_pair's_order": {"agree": 0, "disagree": 0, "too_close_to_tell": 3}, "mean_difference": -0.0233, "mean_absolute_difference_as_percent_of_the_mean_size": null, "mean_absolute_difference_in_changes_between_members_as_percent_of_their_mean_size": null}, "RPBE against r²SCAN+rVV10": {"on_each_member's_sign": {"agree": 0, "disagree": 1, "too_close_to_tell": 2}, "on_each_pair's_order": {"agree": 0, "disagree": 0, "too_close_to_tell": 3}, "mean_difference": 0.06, "mean_absolute_difference_as_percent_of_the_mean_size": null, "mean_absolute_difference_in_changes_between_members_as_percent_of_their_mean_size": null}}}, {"quantity": "the reaction energy, in eV", "methods_and_checks": ["Plane-wave PAW DFT on slabs in the DFT code, with no zero-point terms. A learned potential proposed the structures, r²SCAN+rVV10 converged them, and any other method is a single point on those. Where 17 saddles from the same search were set against experiments, mostly for small molecules on silicon and metals, r²SCAN+rVV10's energy from the gas was off by 0.38 eV on average (70% of their mean size), and too low in 16. Against seven measured activation energies of eliminations from silanes, halodisilanes and germanes in the gas, r²SCAN+rVV10 with zero-point terms was off by 0.18 eV on average (8%), and missed our mark on the changes between like reactions (0.28 eV off, or about 100% of their mean size). On those molecules ωB97M-V (7%) and CCSD(T) (5%) met our marks. The highest step of one atom's removal didn't predict the measured activation energies of eight whole etches of Si and SiO₂, and missed our mark. Three of those, all by halogens or their atoms, had a stage for which no path to a stable product was found, and the other five were off by 0.8 eV on average (about 80%). RPBE has no dispersion term, so can put a state that dispersion binds, as it does a large adsorbed molecule, far too high. The methods' agreement is therefore also counted without it. A value “on a cluster” is a hybrid's on the slab, corrected to the named method on a cluster that is cut from it, and so isn't independent of that hybrid's."], "members": [{"member": "Si(100)-(2×1), with one H on each dimer atom; site 1; (*Si)₂(*SiH)SiH; bond to *Si (a back bond)", "note": "Its own record lists a doubt.", "r²SCAN+rVV10": 0.57, "CCSD(T) on a cluster": 0.54, "HSE06-D3(BJ)": 0.55, "rev-vdW-DF2": 0.59, "RPBE": 0.8, "ωB97M-V": 0.45}, {"member": "Si(100)-(2×1), with one H on each dimer atom; site 1; (*Si)₂(*SiH)SiH; bond to *SiH (a dimer bond)", "note": "Its own record lists a doubt.", "r²SCAN+rVV10": -0.21, "CCSD(T) on a cluster": -0.28, "HSE06-D3(BJ)": -0.23, "rev-vdW-DF2": -0.17, "RPBE": 0.09, "ωB97M-V": -0.33}, {"member": "Si(111), with one H on each top Si atom; site 1; (*Si)₃SiH; bond to *Si (a back bond)", "r²SCAN+rVV10": 0.85, "CCSD(T) on a cluster": 0.83, "HSE06-D3(BJ)": 0.81, "rev-vdW-DF2": 0.85, "RPBE": 1.1, "ωB97M-V": 0.72}], "agreement": {"margin": 0.03, "all methods but CCSD(T) on a cluster and RPBE": {"on_each_member's_sign": {"agree": 3, "disagree": 0}, "on_each_pair's_order": {"agree": 3, "disagree": 0}}, "all methods": {"on_each_member's_sign": {"agree": 2, "disagree": 1}, "on_each_pair's_order": {"agree": 3, "disagree": 0}}, "HSE06-D3(BJ) against r²SCAN+rVV10": {"on_each_member's_sign": {"agree": 3, "disagree": 0}, "on_each_pair's_order": {"agree": 3, "disagree": 0}, "mean_difference": -0.0267, "mean_absolute_difference_as_percent_of_the_mean_size": 4.9, "mean_absolute_difference_in_changes_between_members_as_percent_of_their_mean_size": 1.9}, "rev-vdW-DF2 against r²SCAN+rVV10": {"on_each_member's_sign": {"agree": 3, "disagree": 0}, "on_each_pair's_order": {"agree": 3, "disagree": 0}, "mean_difference": 0.02, "mean_absolute_difference_as_percent_of_the_mean_size": 3.7, "mean_absolute_difference_in_changes_between_members_as_percent_of_their_mean_size": 3.8}, "ωB97M-V against r²SCAN+rVV10": {"on_each_member's_sign": {"agree": 3, "disagree": 0}, "on_each_pair's_order": {"agree": 3, "disagree": 0}, "mean_difference": -0.123, "mean_absolute_difference_as_percent_of_the_mean_size": 22.7, "mean_absolute_difference_in_changes_between_members_as_percent_of_their_mean_size": 0.9}, "CCSD(T) on a cluster against r²SCAN+rVV10": {"on_each_member's_sign": {"agree": 3, "disagree": 0}, "on_each_pair's_order": {"agree": 3, "disagree": 0}, "mean_difference": -0.04, "mean_absolute_difference_as_percent_of_the_mean_size": 7.4, "mean_absolute_difference_in_changes_between_members_as_percent_of_their_mean_size": 4.7}, "RPBE against r²SCAN+rVV10": {"on_each_member's_sign": {"agree": 2, "disagree": 1}, "on_each_pair's_order": {"agree": 3, "disagree": 0}, "mean_difference": 0.26, "mean_absolute_difference_as_percent_of_the_mean_size": 47.9, "mean_absolute_difference_in_changes_between_members_as_percent_of_their_mean_size": 6.6}}}]}